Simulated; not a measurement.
{"formula": "YPdZn4", "space_group": "F-43m", "property": "electric field gradients and quadrupole couplings", "method": {"name": "r²SCAN", "program": "dft", "known_error": "In our tests on 74 crystals, 83 quadrupole couplings of various elements lay typically 10% from the measured ones, and within 25% four times in five, though small ones can be far off."}, "notes": ["The gradients are for atoms at rest. Vzz is the tensor's principal value of largest size. A coupling is the size of eQVzz/h, for the isotope's tabulated quadrupole moment Q (Stone, IAEA, INDC(NDS)-0833, 2021)."], "structure": {"cell": {"a": 7.292}, "sites": [["Y", "4a", 0, 0, 0], ["Pd", "4c", 0.25, 0.25, 0.25], ["Zn", "16e", 0.6239, 0.6239, 0.6239]], "relaxed_in": "r²SCAN", "starting_structure": "a calculated one from the Alexandria database"}, "values": {"sites": {"Y": {"Vzz_1e21_V_per_m2": 0.0}, "Pd": {"Vzz_1e21_V_per_m2": 0.0}, "Zn": {"Vzz_1e21_V_per_m2": -1.77, "asymmetry": 0.0, "Vzz_axis": "along ⟨111⟩", "isotope": "67Zn", "quadrupole_coupling_size_MHz": 5.21, "highest_NQR_line_MHz": 1.56}}}, "ground_state": {"method": "r²SCAN", "program": "dft", "energy_above_hull_meV_per_atom": 92, "magnetic_order": "none"}, "notes_on_the_results": {"notes": ["Among the atoms of Zn, Vzz lies along 4 different directions."]}, "run_times": {"this_property": ["r²SCAN single point with electric field gradients, 2 runs (6 atoms): 16 s (2,000 k-points) and 26 s (16×16×16 k-mesh) on 4 vCPUs (Intel Xeon)."]}}